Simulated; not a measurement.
{"formula": "Zr3Al", "space_group": "I4/mmm", "property": "Bader charges", "method": {"name": "r²SCAN, with Bader's analysis of the density", "program": "our DFT code", "known_error": "In our tests on over 100 crystals, our DFT code's and VASP's mean charges of an element differed by 0.01 e in the median, and by about 0.3 e at most, in perchlorates, where our DFT code's match a calculation with all the electrons."}, "notes": ["Sites are numbered by element in the order of the structure's list, and are given only where an element's atoms differ by 0.05 e or more.", "A Bader charge is not an oxidation state: in a salt it's usually smaller, and in an alloy it also counts how the atoms share the space.", "Our own script averages the atoms' charges, and gives any maximum of the density on a bond between two like atoms of a non-metal or metalloid to those atoms.", "Electrons between the atoms, as in an electride, count as an atom's unless the density has a maximum there."], "values": {"mean_charges_e": {"Zr": 0.39, "Al": -1.18}, "charges_of_unlike_sites_e": {"Zr1": 0.35, "Zr2": 0.41}, "mean_basin_volumes_Å3": {"Zr": 20.2, "Al": 24.2}}, "structure": {"cell": {"a": 4.295, "c": 9.185}, "sites": [["Zr", "2a", 0, 0, 0], ["Zr", "4d", 0, 0.5, 0.25], ["Al", "2b", 0, 0, 0.5]], "relaxed_in": "r²SCAN", "starting_structure": "a calculated one from the Open Quantum Materials Database"}, "ground_state": {"method": "r²SCAN", "program": "our DFT code", "energy_above_hull_meV_per_atom": 34, "magnetic_order": "none"}, "notes_on_the_results": {"notes": ["The remaining notes are on the crystal's structure and ground state.", "The crystal lies 34 meV per atom above another structure of this formula, one from the Materials Project in space group Pm-3m."]}, "run_times": {"this_property": ["Our DFT code, r²SCAN single point with Bader charges (4 atoms, 3,200 k-points): 25 s on 4 vCPUs (Intel Xeon)."]}}